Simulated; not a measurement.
{"formula": "SrIrAl2", "space_group": "Cmcm", "property": "Bader charges", "method": {"name": "r²SCAN, with Bader's analysis of the density", "program": "our DFT code", "known_error": "In our tests on over 100 crystals, our DFT code's and VASP's mean charges of an element differed by 0.01 e in the median, and by about 0.3 e at most, in perchlorates, where our DFT code's match a calculation with all the electrons."}, "notes": ["A Bader charge is not an oxidation state: in a salt it's usually smaller, and in an alloy it also counts how the atoms share the space.", "Our own script averages the atoms' charges, and gives any maximum of the density on a bond between two like atoms of a non-metal or metalloid to those atoms.", "Electrons between the atoms, as in an electride, count as an atom's unless the density has a maximum there.", "The values leave out spin–orbit coupling."], "structure": {"cell": {"a": 4.23, "b": 11.535, "c": 7.287}, "sites": [["Sr", "4c", 0, 0.0491, 0.25], ["Ir", "4c", 0, 0.7816, 0.25], ["Al", "8f", 0, 0.3134, 0.0631]], "relaxed_in": "r²SCAN", "starting_structure": "a calculated one from the Alexandria database"}, "values": {"mean_charges_e": {"Sr": 1.35, "Ir": -4.19, "Al": 1.42}, "mean_basin_volumes_Å3": {"Sr": 20.5, "Ir": 41.5, "Al": 13.4}}, "ground_state": {"method": "r²SCAN", "program": "our DFT code", "energy_above_hull_meV_per_atom": 0, "magnetic_order": "none"}, "run_times": {"this_property": ["Our DFT code, r²SCAN single point with Bader charges (8 atoms, 540 k-points): 26 s on 4 vCPUs (AMD EPYC)."]}}